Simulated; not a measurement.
{"formula": "Ba2Pd3As3", "space_group": "Immm", "property": "Bader charges", "method": {"name": "r²SCAN, with Bader's analysis of the density", "program": "our DFT code", "known_error": "In our tests on over 100 crystals, our DFT code's and VASP's mean charges of an element differed by 0.01 e in the median, and by about 0.3 e at most, in perchlorates, where our DFT code's match a calculation with all the electrons."}, "notes": ["Sites are numbered by element in the order of the structure's list, and are given only where an element's atoms differ by 0.05 e or more.", "A Bader charge is not an oxidation state: in a salt it's usually smaller, and in an alloy it also counts how the atoms share the space.", "Our own script averages the atoms' charges, and gives any maximum of the density on a bond between two like atoms of a non-metal or metalloid to those atoms.", "Electrons between the atoms, as in an electride, count as an atom's unless the density has a maximum there."], "values": {"mean_charges_e": {"Ba": 1.31, "Pd": -0.36, "As": -0.52}, "charges_of_unlike_sites_e": {"Pd1": -0.26, "Pd2": -0.26, "Pd3": -0.27, "Pd4": -0.54, "As1": -0.32, "As2": -0.79, "As3": -0.44}, "mean_basin_volumes_Å3": {"Ba": 25.1, "Pd": 21.3, "As": 22.8}}, "structure": {"cell": {"a": 4.465, "b": 4.518, "c": 36.175}, "sites": [["Ba", "4i", 0, 0, 0.1765], ["Ba", "4j", 0.5, 0, 0.0716], ["Pd", "2a", 0, 0, 0], ["Pd", "2c", 0.5, 0.5, 0], ["Pd", "4j", 0.5, 0, 0.2504], ["Pd", "4j", 0.5, 0, 0.391], ["As", "4i", 0, 0, 0.2849], ["As", "4i", 0, 0, 0.3579], ["As", "4j", 0.5, 0, 0.4615]], "relaxed_in": "r²SCAN", "starting_structure": "a calculated one, made by putting other elements into a structure from the Materials Project or the Crystallography Open Database and relaxing it with the learned potential PET-OMat"}, "ground_state": {"method": "r²SCAN", "program": "our DFT code", "energy_above_hull_meV_per_atom": 0, "magnetic_order": "none"}, "run_times": {"this_property": ["Our DFT code, r²SCAN single point with Bader charges (16 atoms, 256 k-points): 30 s on 16 vCPUs (AMD EPYC)."]}}